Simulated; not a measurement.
{"formula": "CaAu2Al4", "space_group": "Pnma", "property": "plasma frequency and Fermi velocity", "method": {"name": "r²SCAN", "program": "The DFT code and BoltzTraP2 26.3.1", "known_error": "In our tests on 28 metals, its plasma frequencies missed the measured ones by 13% in the median and were mostly too high, most of all in the magnets Fe and FeSn, at 1.7 and 2.6 times the measured."}, "notes": ["BoltzTraP2 interpolated the bands from 1340 irreducible k-points. The sums over the Fermi surface are at 300 K, without spin–orbit coupling. The plasma frequency is Drude's, unscreened. All electrons are taken to have one mean free path λ, which isn't calculated. Correlations that make electrons heavier are left out."], "values": {"plasma_frequency_eV": 4.24, "rms_fermi_velocity_1e5_m_per_s": 6.72, "resistivity_times_mean_free_path_1e-16_ohm_m2": 19.5, "lowest_plasma_frequency_eV": 2.18, "highest_plasma_frequency_eV": 5.97, "resistivity_times_mean_free_path_along_best_axis_1e-16_ohm_m2": 10.2, "resistivity_times_mean_free_path_along_worst_axis_1e-16_ohm_m2": 62.2}, "structure": {"cell": {"a": 17.084, "b": 4.308, "c": 7.028}, "sites": [["Ca", "4c", 0.1426, 0.25, 0.0294], ["Au", "4c", 0.215, 0.25, 0.5464], ["Au", "4c", 0.4629, 0.25, 0.7507], ["Al", "4c", 0.0634, 0.25, 0.4701], ["Al", "4c", 0.3104, 0.25, 0.2443], ["Al", "4c", 0.3142, 0.25, 0.8456], ["Al", "4c", 0.4648, 0.25, 0.3663]], "relaxed_in": "r²SCAN", "starting_structure": "a calculated one from the Alexandria database"}, "ground_state": {"method": "r²SCAN", "program": "dft", "energy_above_hull_meV_per_atom": 22, "magnetic_order": "none"}, "notes_on_the_results": {"notes": ["The plasma frequency is 5.97 eV along b, 3.70 along c and 2.18 along a, with a root mean square of 4.24. On their own k-mesh, these sums have 0.28 states per eV and atom at the Fermi level.", "The resistivity times λ is 10.2 × 10⁻¹⁶ Ω m² along b, 25.5 along c and 62.2 along a, with a harmonic mean of 19.5."]}, "run_times": {"this_property": ["r²SCAN single point with band energies, 10 runs (28 atoms, 100 k-points): from 21 s (bands at 36 k-points) to 90 s (bands at 670 k-points) on 16 vCPUs, summing to 9.4 min.", "BoltzTraP2, band interpolation and Boltzmann transport, 5 runs (28 atoms): from 4 s (12 bands, 36 irreducible k-points) to 13 s (13 bands, 1,340 irreducible k-points) on 4 vCPUs (AMD EPYC), summing to 33 s.", "Together these used 2.6 vCPU-hours."]}}